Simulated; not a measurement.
{"film": "amorphous In–Zn oxide (In:Zn = 2:1)", "defect": "one Cl in place of an O", "series": "Cl atoms in place of O in amorphous In–Zn oxide (In:Zn = 2:1), from site to site", "method": "Plane-wave PAW DFT in our DFT code, at the one k-point (¼, ¼, ¼) and at the film's own fixed lattice. r²SCAN found the structures, with the middle of a smooth cutoff at 330 eV in the searches and then at 540 eV. HSE06, DD-PBE0 and HISS are single points at those structures, at 510 eV. DD-PBE0 has 1/ε∞ = 0.246 of exact exchange, by the film's calculated ε∞, and HISS is a double range-separated hybrid. An even number of electrons was relaxed without spin, and then tested for a lower magnetic state in r²SCAN, but not in the hybrids. \"HSE06, relaxed\" is no single point, but has each structure converged again in HSE06. At each charge DFT relaxed starting structures about the site. Where a first round of those gave a form of the wanted sort, with an even number of electrons, a learned potential proposed more. The lowest form of that sort was taken, which needn't be the lowest in the cell. Where hops were searched, it then settled, step by step, into any lower minimum that it reaches with its charge kept, either over less than 0.2 eV or, if that minimum is no hop away, by a way no higher than its lowest hop. The film wasn't annealed about it. At +1 it's the ion Cl⁻ at the chosen O's site, or within 2.5 Å of it. At −1, r²SCAN searched for a form that traps two further electrons on metals, of which one lies within 4.2 Å of that site or of the ion. Where there is none, or the level (+1/−1) lies over the conduction edge, it's a shallow donor as far as this search shows, and any such trap is at most metastable. Its starts had the ion at or beside its site, so that form and level are for an ion that has had no time to diffuse away. Parting into a neutral vacancy and a distant ion is often lower, and is estimated apart, where both were calculated. That adds the vacancy's formation energy to that of the added ion that is its cell's lowest in r²SCAN, with no interaction or barrier. Charge 0 wasn't searched, since all three traps of one electron that we tested gave it to the band in a larger cell. A formation energy has the Fermi level at the same method's conduction edge, counts Cl from ½Cl₂ and O from ½O₂ at rest, and has Kumagai and Oba's correction for a charge's images. A level (q/q′) is the Fermi level at which those charges' lowest forms tie. Unless they say otherwise, levels are counted from the same method's conduction edge in the perfect cell, with its atoms at rest, so a positive one is in the band. The valence edge is that cell's highest filled level, and a level under it means that the holes would rather be in the band. Two charges' forms may lie at different places, and what is calculated from both then includes the energy of that move. The edges are from a 2×2×2 mesh through Γ. Electrons that spread over more than a quarter of the atoms are the band's, and give no value. Atoms' charges and spins, lengths and harmonic wavenumbers are r²SCAN's, the last with all but the defect's own atoms held. A free energy adds the ideal gases, those atoms' modes and an O₂'s spin states, less the chosen O's three modes for each O of the film that those atoms include or replace, and no other change in the film's vibrations or edges. To see whether the glass itself had relaxed, each of r²SCAN's forms was undone and relaxed, which can miss a gain. A form one hop away wasn't, and may include one. It's the end of a hop that was recorded, and others may end lower. In, Ga and Zn count as bonded to O, F or N within 2.65, 2.35 and 2.5 Å, and to Cl within 0.35 more. Two anions are bonded within 2.1 Å, or 2.3 with Cl. A metal's count of O leaves out an added O₂. Its bond to O is broken or made if it passes that length by 0.15 Å on both sides. Coordinates are in Å from the middle of the defect's anions, or from the O that has most of a lone hole, as are a form's distances to the chosen site and to other forms. The film's change leaves out any atom that is added or taken out, with its bonds.", "film's_making": "The film is modelled by 8 cubic, periodic and stoichiometric cells of 168 atoms, with no surface and no hydrogen of their own. A learned potential cooled each from a melt, at 30 K/ps from 1,900 to 700 K, at no pressure. Most compositions were cooled more slowly, but those like this one then tend to crystallise. r²SCAN relaxed the cells to zero pressure, though a cube keeps a shear stress of about 1 GPa, and aged them: it put a vacancy (neutral, and +2) or a proton at each O, or a hydride beside each metal atom, relaxed, undid that and relaxed again, and kept any form that was over 0.04 eV lower with no O–O or metal–metal bond. A wider search can still find lower ones. A sputtered or ALD film isn't made so, and its structure may differ.", "known_errors": "At 30 sites of ten such defects in three compositions, r²SCAN's search was repeated with up to twice the starts and other random shakes. Of their 55 forms, 51 kept their energy within 0.05 eV. The other four differed by 0.3 to 0.5 eV (20 to 35% of r²SCAN's mean gap), two each way, so a search can miss a lower form. The two that fell were among the five traps beside F or Cl, so the level (+1/−1) may well be too high, there by 0.15 eV. In cells four times as large, relaxed again in r²SCAN at the lower cutoff and with no new search, 55 formation energies moved by 0.13 eV, and 39 levels by 0.12 (root mean squares; both about 9% of that gap). Those of charged added O, of two holes and of two trapped electrons moved by up to 0.5. At the same structures, 16 r²SCAN levels differed in VASP by 0.04 eV, and 47 formation energies by 0.08 (root mean squares; 3 and 6% of that gap). At 15 sites this defect's formation energy at +1 was higher there, by 0.13 eV (9%) on average, for a reason that we haven't traced. From each method's conduction edge, 27 two-electron levels of added O, and of N, F or Cl in an O's place, lay on average 0.60 eV higher in r²SCAN than in the RPA with G₀W₀'s edge, and 0.42 higher in HSE06 (20 and 14% of G₀W₀'s gap). DD-PBE0's and HISS's differed from the RPA's by 2 and 4% of it (root mean squares).", "lab_check": "No energy or level of this defect in an amorphous film was compared with a measurement, so those and their trends with composition are unchecked. In crystals, the enthalpies of making ZnCl₂, GaCl₃ and InCl₃ from their metals' oxides and Cl₂, with O₂ given off, were compared with measured ones, at 298 K and with r²SCAN's harmonic modes. HSE06's were 0.06 eV off for each Cl (a root mean square; 25% of these small enthalpies), within our bar of 0.2 eV, r²SCAN's 28%, DD-PBE0's 24% and HISS's 9%. HSE06's changes between metals were off by 12% of the measured changes, within our bar of 50%. None has dispersion, which would lower these open crystals, so errors may cancel there. HSE06's gap of amorphous InGaZnO₄ is 21% under measured ones, and DD-PBE0's and HISS's are 8 to 9% over.", "cell": {"atoms": "In48 Zn24 O96", "side_Å": 13.02, "film's_density_g/cm³": 6.48}, "site": "cell 4, site 82 (In2Zn2), an O that was chosen at random, apart from its cell's others", "that_O_in_the_perfect_film": {"its_metals_(and_how_many_O_each_has)": "Zn at 2.07 Å (4 O), Zn at 2.10 Å (5 O), In at 2.17 Å (6 O), In at 2.32 Å (6 O)", "Bader_charge_e": -1.29, "electron's_potential_energy_over_the_mean_at_O_eV": 0.24, "atoms_within_3.5_Å_of_it_xyz": "O 0.00 0.00 0.00; Zn 0.10 1.36 1.57; Zn -0.43 1.62 -1.26; In 2.10 -0.54 -0.07; In -1.65 -1.04 1.26; O 0.31 2.75 0.20; O -1.85 1.00 1.94; In -1.56 -1.68 -1.83; O 2.08 -0.30 2.10; O -1.41 -2.70 -0.02; O -1.70 0.24 -2.54; O 1.59 -2.70 -0.47; O 1.07 1.64 -2.68; O -0.32 -2.05 2.73; O 3.12 1.45 -0.60"}, "cell's_gap_eV": {"r²SCAN": 0.88, "HSE06": 1.9, "DD-PBE0": 2.55, "HISS": 2.79, "HSE06, relaxed": 1.97}, "calculated_static_permittivity_in_the_correction": 14.2, "charges": [{"charge": "+1", "starting_structures": "26, of which 1 went to another place or bonding", "it_is": "a chloride ion", "its_anions": [{"atom": "Cl", "its_metals_(and_how_many_O_each_has)": "In at 2.53 Å (5 O), Zn at 2.58 Å (3 O), In at 2.76 Å (5 O), In at 2.80 Å (5 O)", "Bader_charge_e": -0.66}], "from_the_chosen_site_Å": 0.39, "film's_change": {"furthest_move": "O by 0.83 Å", "move_over_0.5_Å": "1 O and 2 Zn", "bonds_broken": "3 Zn–O", "bonds_made": "1 In–O and 2 Zn–O"}, "atoms_within_3.5_Å_xyz": "Cl 0.00 0.00 0.00; In 2.43 -0.59 0.36; Zn -0.10 2.35 -1.05; In -1.74 -1.27 1.73; In -1.68 -1.72 -1.43; Zn -0.25 1.79 2.25; O 0.35 2.86 0.72; O -1.82 0.08 -2.38; O -1.91 0.81 2.26; O -1.34 -2.82 0.34; O 1.68 -2.71 -0.04; O 1.12 1.81 -2.44; O 2.18 -0.32 2.49; O 3.08 1.48 -0.23; O -3.29 -1.03 0.26", "its_own_atoms'_wavenumbers_cm⁻¹": [240, 212, 158], "formation_energy_eV": {"r²SCAN": 0.27, "HSE06": 0.4, "DD-PBE0": 0.69, "HISS": 0.59, "HSE06, relaxed": 0.47}, "of_which_the_images'_correction_in_r²SCAN_eV": 0.07, "to_add_for_a_free_energy_eV": {"against": "1 bar of Cl₂ and 0.2 bar of O₂", "100 °C": -0.03}}, {"charge": "−1", "starting_structures": "59, of which 40 shared their charge with a band, or had no bond to hold it", "it_is": "a chloride ion, with two electrons trapped near it", "its_anions": [{"atom": "Cl", "its_metals_(and_how_many_O_each_has)": "Zn at 2.35 Å (3 O), In at 2.47 Å (5 O), In at 2.82 Å (3 O)", "Bader_charge_e": -0.66}], "trapped_electrons": {"of_the_highest_filled_level": "In with 3 O has 27% (and gains 0.76 e), In with 4 O has 9% (and gains 0.28 e)", "closest_of_those_metals": "In–In at 3.14 Å, against 3.62 in the perfect film"}, "from_the_chosen_site_Å": 0.86, "film's_change": {"furthest_move": "O by 3.03 Å", "move_over_0.5_Å": "10 O, 4 Zn and 4 In", "bonds_broken": "7 In–O and 5 Zn–O", "bonds_made": "4 In–O and 4 Zn–O"}, "atoms_within_3.5_Å_xyz": "Cl 0.00 0.00 0.00; Zn 0.01 2.29 -0.51; In 2.28 -0.44 0.84; In -1.97 -1.48 -1.37; O -2.40 1.27 1.11; O -1.84 -2.24 0.61; In -2.24 -0.68 1.90; O 1.42 -2.62 0.47; O 1.12 2.01 -2.09; O 0.39 2.85 1.23; O 2.93 -0.69 -1.22; O -0.22 -2.54 -2.15; O 3.06 1.52 0.24; Zn -0.40 1.98 2.80", "its_own_atoms'_wavenumbers_cm⁻¹": [264, 258, 124], "trapped_electrons'_Kohn–Sham_level_from_the_conduction_edge_eV": {"r²SCAN": -0.04, "HSE06": -0.51, "DD-PBE0": -1.12, "HISS": -0.94, "HSE06, relaxed": -0.71}, "formation_energy_eV": {"r²SCAN": 3.9, "HSE06": 3.71, "DD-PBE0": 3.43, "HISS": 3.28, "HSE06, relaxed": 3.66}, "of_which_the_images'_correction_in_r²SCAN_eV": 0.09, "to_add_for_a_free_energy_eV": {"against": "1 bar of Cl₂ and 0.2 bar of O₂"}}], "between_the_charges'_forms_in_r²SCAN_Å": {"+1 and −1": 0.5}, "levels_from_the_conduction_edge_eV": {"(+1/−1)": {"r²SCAN": 1.82, "HSE06": 1.66, "DD-PBE0": 1.37, "HISS": 1.34, "HSE06, relaxed": 1.6}}, "stablest_of_these_charges_at_the_conduction_edge,_before_any_hop": {"r²SCAN": "+1", "HSE06": "+1", "DD-PBE0": "+1", "HISS": "+1", "HSE06, relaxed": "+1"}, "those_methods_agree_on_it": true, "formation_energy_of_this_site's_bare_vacancy,_before_any_settling_elsewhere,_by_charge_eV": {"+2": {"r²SCAN": 2.16, "HSE06": 2.1, "DD-PBE0": 2.69, "HISS": 2.97, "HSE06, relaxed": 2.18}}, "energy_of_filling_it_from_½Cl₂,_with_electrons_at_the_conduction_edge_eV": {"from charge +2 to +1": {"r²SCAN": -1.89, "HSE06": -1.7, "DD-PBE0": -2.0, "HISS": -2.37, "HSE06, relaxed": -1.72}}, "notes": ["At charge +1, this is the form into which it settled while its hops were searched, 0.06 eV under the first search's lowest in r²SCAN. ", "At charge −1, in r²SCAN, the highest filled level lies over the conduction edge or within 0.3 eV of it, so in a larger cell the band may take its electrons.", "At charge −1, the film doesn't go back once the defect is undone, but in r²SCAN stays 1.72 eV over where it began.", "In r²SCAN, HSE06, DD-PBE0, HISS and relaxed HSE06 it's a shallow donor here, unless the ion can leave its site behind, and this form at −1 is at most metastable."], "note_on_the_runs": "A run of rough relaxations has up to four, with the time of all and the steps of the longest.", "run_times": ["rough r²SCAN relaxations of a search, in our DFT code, 36 runs (168 atoms): 55 to 1,757 s each on 4 vCPUs (AMD EPYC, Intel Xeon).", "relaxations with a learned potential, and not DFT (168 atoms): 9 s on one shared H100.", "r²SCAN relaxation and single point, in our DFT code, 6 runs (168 atoms): 150 to 476 s each on 8 vCPUs (AMD EPYC, Intel Xeon).", "single points in HSE06, DD-PBE0, HISS, with the search for lower states, in our DFT code, 3 runs (168 atoms): 39 to 60 s each on one H100.", "HSE06 relaxation and single point, in our DFT code, 3 runs (168 atoms): 22 to 28 s each on one H100.", "r²SCAN force constants by finite differences, in our DFT code, 4 runs (168 atoms): 160 to 410 s each on 8 vCPUs (AMD EPYC, Intel Xeon).", "the molecule Cl₂ in each method, with its modes, in our DFT code (2 atoms): 154 s on 8 vCPUs (AMD EPYC 9755).", "the molecule O₂ in each method, in our DFT code (2 atoms): 246 s on 8 vCPUs (AMD EPYC).", "single points in HSE06, DD-PBE0, HISS, with the search for lower states, in our DFT code (168 atoms): 42 s on one H200.", "HSE06 relaxation and single point, in our DFT code (168 atoms): 23 s on one H200.", "single points in r²SCAN, HSE06, DD-PBE0, HISS, with the search for lower states, in our DFT code (168 atoms): 123 s on one H200.", "single points in HSE06, with the search for lower states, in our DFT code (168 atoms): 38 s on one H200."]}